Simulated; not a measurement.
{"material": "amorphous SiO₂/largely crystalline HfO₂ with an oxide layer of 50% P and 50% U", "family": "dipole layers between amorphous silica and largely crystalline hafnia", "design": {"dopant": "U", "codopant": "P", "share": 50}, "added_cations_1e14_per_cm2": {"P": 3.63, "U": 3.63}, "method": "Learned potentials made this structure. NEP89 quenched the two films, and PET-MAD relaxed them, and then, with every mass set to 25 u, melted the middle of the stack at 5000 K, held it at 3200 K for 4.5 ps, cooled it to 1400 K in 9 ps and then to 100 K, and relaxed it. r²SCAN at 500 eV (PAW, Γ point, dipole correction) then relaxed it for up to 12 steps, towards 0.12 eV/Å. Atoms tagged 0 stayed where the potentials put them, and those tagged 2 moved as one body. The undoped stacks' and crystalline oxides' values were calculated beforehand in the DFT code, with the same PAW files. A threshold shift is the vacuum step of a blank, which is the same stack with a layer of HfO₂, less this stack's. In trials with P alone, no chain of bonds joined the silica to the hafnia in 3 of 16 cells. The shift of such a cell is that of two separate faces with the oxide between them, and not of a bonded gate stack.", "check_against_measurements": "This method missed its check: for six elements, differences between mean shifts were 0.32 V off, where 0.25 was allowed and predicting no change gives 0.44. That supports a large change's direction, and not its size. The other quantities are unchecked. No measured shift was compared for P. No measured shift was compared for U.", "limits": "There is no silicon channel, gate metal or fixed charge, and the layer was put at the interface by hand. The potentials have no explicit long-range electrostatics. PET-MAD's energies favour large dipoles more than r²SCAN's do, so it probably exaggerates differences between layers. The slab's free faces can set its gap. The melt's height is fixed by an assumed volume for each oxide, which the added thickness mostly repeats.", "note": "This is one small glass. Its step scatters from glass to glass by 0.6 to 1.2 V, depending on the layer, so only the mean of many is a prediction. A state's shares are as the DFT code divides it among the atoms, and another division would give other shares.", "zero_of_the_shifts": "The blank only adds HfO₂ to HfO₂, which should shift nothing, yet its vacuum step lies 0.26 ± 0.05 V from that of the stack with no layer, for an unknown cause. So the zero of these shifts is unsure by about that much, and those from the blank were mostly more negative than the measured ones.", "threshold_shift_of_all_cells_V": {"mean": -0.467, "standard_error": 0.073, "cells": 119, "mean_from_the_stack_with_no_layer": -0.19}, "r2SCAN": {"vacuum_step_hafnia_less_silica_eV": -1.198, "slab_gap_eV": 1.777, "highest_filled_state_shares": {"O": 0.95, "Si": 0.0, "Hf": 0.04, "P": 0.0, "U": 0.0}, "lowest_empty_state_shares": {"O": 0.09, "Si": 0.0, "Hf": 0.0, "P": 0.0, "U": 0.91}, "threshold_shift_V": 0.027, "largest_force_left_eV_per_angstrom": 0.111, "dopants": {"P": {"effective_coordination_number": 3.97, "oxygen_bond_angstrom": 1.537, "share_of_its_oxygens_on_Si": 0.06, "share_of_its_oxygens_on_Hf": 0.69}, "U": {"effective_coordination_number": 4.13, "oxygen_bond_angstrom": 1.987, "share_of_its_oxygens_on_Si": 0.17, "share_of_its_oxygens_on_Hf": 0.28}}, "Si_O_Si_bridges": 45, "oxygens_on_one_Si": 6, "O_O_bonds": 0}, "structure_from_the_learned_potentials": {"cell_angstrom": [10.5, 10.5, 30.0], "elements": "O O O O O Si Si O O O O O O O Si O O Si O O O Si Si Si Si O O Si O O O Si O Si O O O O O O O Si O O O Si O Si O O Si Si O O Si O Si O O Si Si O O O Si O Si O O Si O Si Hf Hf Hf Hf Hf O O O O Hf O O Hf O Hf Hf Hf O O O O Hf O Hf O O O O O O O O O O O O O O O Hf Hf O Hf O Hf O O O Hf O Hf O O O O Hf O Hf O Hf Hf Hf O O O O O O O O O Hf P O O O P O O O O O P O O O O U O O P U O U U O O O O O O O", "tags": "111011110011111000011110100010110000011011011000010000010010110001100001212121212122212122111222111222212211211212212212111122111111212212212211111111111111111111111111111111", "positions_angstrom": [[0.878, 8.072, 12.437], [2.445, 7.662, 10.334], [2.499, 4.67, 9.775], [6.349, 4.383, 5.604], [6.916, 8.849, 9.232], [2.302, 7.442, 11.942], [3.473, 4.978, 11.064], [2.528, 5.836, 12.075], [3.03, 7.819, 5.956], [0.044, 4.913, 8.334], [10.051, 0.242, 9.915], [5.968, 2.447, 12.945], [8.031, 9.696, 11.403], [7.271, 4.456, 10.899], [0.36, 9.256, 13.439], [4.617, 9.996, 6.124], [5.6, 1.878, 5.61], [1.66, 4.864, 8.39], [2.139, 3.711, 7.358], [9.322, 6.062, 14.48], [7.4, 7.086, 11.144], [5.047, 2.401, 11.648], [2.473, 8.879, 9.275], [7.954, 4.515, 5.868], [6.51, 5.844, 10.486], [3.749, 8.804, 8.305], [10.024, 2.492, 7.29], [2.183, 3.877, 5.737], [5.73, 2.537, 10.162], [4.959, 3.397, 7.683], [10.143, 10.431, 12.57], [8.486, 3.369, 11.132], [3.728, 3.622, 5.307], [8.817, 10.15, 6.004], [9.662, 0.844, 5.272], [1.021, 2.878, 5.142], [1.15, 9.013, 8.303], [3.903, 3.58, 11.759], [6.494, 6.26, 8.918], [2.187, 6.271, 7.795], [9.351, 3.981, 12.338], [2.885, 1.107, 10.714], [5.723, 0.973, 8.083], [9.437, 8.317, 9.652], [2.422, 10.152, 10.249], [6.803, 7.678, 8.155], [1.872, 5.429, 5.329], [10.202, 9.527, 8.786], [5.679, 7.827, 6.986], [4.226, 0.996, 11.637], [5.149, 3.364, 6.056], [10.038, 2.383, 5.662], [9.385, 9.998, 7.505], [8.171, 4.303, 7.483], [5.798, 0.552, 6.5], [3.395, 1.852, 9.322], [9.48, 3.697, 8.232], [8.848, 3.365, 5.122], [8.41, 1.762, 11.525], [4.233, 8.568, 6.791], [7.981, 8.434, 10.419], [9.214, 3.217, 9.708], [7.244, 10.468, 6.121], [8.555, 5.945, 5.351], [9.135, 7.288, 6.071], [1.758, 1.721, 11.719], [4.918, 2.196, 8.797], [8.223, 7.359, 7.43], [0.26, 7.228, 6.248], [1.817, 6.752, 6.284], [8.934, 8.699, 5.269], [9.182, 0.347, 11.316], [1.141, 1.48, 24.442], [5.617, 4.843, 20.905], [3.736, 3.23, 23.357], [10.498, 8.598, 20.747], [8.984, 6.73, 23.334], [4.258, 8.325, 19.196], [2.619, 4.978, 23.062], [9.112, 10.136, 21.179], [7.864, 4.981, 23.049], [5.323, 8.644, 17.38], [5.106, 3.234, 24.83], [7.549, 10.224, 24.867], [6.401, 1.478, 24.453], [8.974, 1.177, 19.097], [3.737, 6.732, 23.354], [1.626, 1.689, 13.704], [8.982, 10.23, 23.333], [2.293, 3.227, 24.878], [10.147, 7.082, 16.636], [2.254, 5.84, 17.709], [6.532, 3.137, 20.841], [6.401, 4.98, 24.45], [10.351, 3.229, 24.809], [1.145, 4.977, 24.444], [9.588, 5.544, 18.895], [4.054, 3.354, 21.275], [1.706, 8.15, 19.712], [5.146, 1.486, 22.872], [5.146, 8.48, 22.87], [7.55, 6.73, 24.865], [2.292, 6.73, 24.871], [3.909, 10.243, 21.14], [7.865, 8.479, 23.046], [10.393, 1.483, 22.852], [10.449, 4.248, 16.421], [9.432, 3.24, 21.219], [10.394, 8.484, 22.854], [5.828, 1.866, 18.693], [2.406, 2.976, 17.422], [6.402, 8.477, 24.449], [7.921, 10.062, 19.284], [7.549, 3.231, 24.867], [1.145, 8.481, 24.442], [6.624, 6.596, 20.953], [3.734, 10.233, 23.353], [5.105, 10.233, 24.825], [1.758, 7.054, 14.929], [2.29, 10.23, 24.874], [2.776, 9.974, 19.474], [9.568, 6.806, 21.254], [5.098, 1.722, 20.706], [6.401, 10.172, 20.551], [10.352, 6.731, 24.808], [5.105, 6.731, 24.83], [1.066, 3.898, 14.141], [5.571, 8.238, 20.79], [4.029, 6.72, 21.227], [2.878, 6.509, 19.496], [0.98, 2.65, 19.495], [10.272, 5.006, 20.631], [8.982, 3.231, 23.334], [10.19, 1.46, 20.599], [2.618, 1.482, 23.059], [10.393, 4.978, 22.856], [5.323, 4.128, 16.86], [2.62, 8.484, 23.061], [5.144, 4.984, 22.871], [1.117, 10.404, 20.64], [10.349, 10.236, 24.807], [7.865, 1.479, 23.056], [7.054, 5.469, 18.063], [8.546, 6.939, 18.053], [5.61, 0.979, 17.496], [1.599, 10.078, 14.14], [3.452, 8.095, 12.9], [1.632, 0.632, 18.101], [9.3, 7.315, 15.362], [3.414, 5.059, 15.327], [7.696, 3.476, 14.974], [7.931, 7.594, 16.029], [9.342, 8.581, 19.068], [5.141, 6.639, 16.934], [5.593, 5.371, 17.666], [5.577, 4.949, 14.008], [3.175, 8.433, 16.902], [4.743, 5.296, 19.007], [5.524, 1.627, 16.127], [1.748, 4.81, 16.08], [3.354, 2.357, 14.468], [6.757, 10.396, 17.45], [2.059, 2.044, 18.555], [5.242, 3.351, 14.764], [5.064, 8.868, 15.29], [9.492, 3.764, 14.427], [3.316, 8.076, 14.994], [10.243, 1.865, 14.437], [6.84, 8.174, 18.71], [4.913, 5.74, 10.84], [1.658, 5.385, 20.456], [9.794, 8.557, 14.515], [3.27, 1.637, 19.482], [4.393, 0.029, 17.749]]}, "structure_after_r2SCAN": {"cell_angstrom": [10.5, 10.5, 30.0], "elements": "O O O O O Si Si O O O O O O O Si O O Si O O O Si Si Si Si O O Si O O O Si O Si O O O O O O O Si O O O Si O Si O O Si Si O O Si O Si O O Si Si O O O Si O Si O O Si O Si Hf Hf Hf Hf Hf O O O O Hf O O Hf O Hf Hf Hf O O O O Hf O Hf O O O O O O O O O O O O O O O Hf Hf O Hf O Hf O O O Hf O Hf O O O O Hf O Hf O Hf Hf Hf O O O O O O O O O Hf P O O O P O O O O O P O O O O U O O P U O U U O O O O O O O", "tags": "111011110011111000011110100010110000011011011000010000010010110001100001212121212122212122111222111222212211211212212212111122111111212212212211111111111111111111111111111111", "positions_angstrom": [[1.115, 8.275, 12.424], [2.503, 7.677, 10.288], [2.496, 4.704, 9.794], [6.349, 4.383, 5.604], [6.933, 8.856, 9.234], [2.482, 7.567, 11.904], [3.496, 5.059, 11.047], [2.639, 5.963, 12.098], [3.03, 7.819, 5.956], [0.044, 4.913, 8.334], [10.063, 0.272, 9.876], [6.038, 2.612, 12.875], [8.114, 9.732, 11.412], [7.313, 4.492, 10.918], [0.64, 9.531, 13.334], [4.617, 9.996, 6.124], [5.6, 1.878, 5.61], [1.66, 4.864, 8.39], [2.139, 3.711, 7.358], [9.572, 6.463, 14.371], [7.414, 7.128, 11.154], [5.059, 2.483, 11.63], [2.476, 8.911, 9.261], [7.954, 4.515, 5.868], [6.552, 5.873, 10.494], [3.749, 8.804, 8.305], [10.024, 2.492, 7.29], [2.183, 3.877, 5.737], [5.723, 2.583, 10.146], [4.959, 3.397, 7.683], [10.286, 10.602, 12.493], [8.535, 3.411, 11.137], [3.728, 3.622, 5.307], [8.817, 10.15, 6.004], [9.662, 0.844, 5.272], [1.021, 2.878, 5.142], [1.15, 9.013, 8.303], [3.92, 3.671, 11.796], [6.523, 6.264, 8.924], [2.187, 6.271, 7.795], [9.501, 4.066, 12.248], [2.888, 1.158, 10.666], [5.723, 0.973, 8.083], [9.456, 8.322, 9.66], [2.444, 10.181, 10.253], [6.803, 7.678, 8.155], [1.872, 5.429, 5.329], [10.202, 9.527, 8.786], [5.679, 7.827, 6.986], [4.197, 1.097, 11.666], [5.149, 3.364, 6.056], [10.038, 2.383, 5.662], [9.385, 9.998, 7.505], [8.171, 4.303, 7.483], [5.798, 0.552, 6.5], [3.412, 1.863, 9.28], [9.48, 3.697, 8.232], [8.848, 3.365, 5.122], [8.44, 1.814, 11.54], [4.233, 8.568, 6.791], [8.004, 8.469, 10.427], [9.21, 3.205, 9.695], [7.244, 10.468, 6.121], [8.555, 5.945, 5.351], [9.135, 7.288, 6.071], [1.774, 1.885, 11.589], [4.933, 2.205, 8.781], [8.223, 7.359, 7.43], [0.26, 7.228, 6.248], [1.817, 6.752, 6.284], [8.934, 8.699, 5.269], [9.234, 0.416, 11.294], [1.876, 2.089, 24.158], [6.295, 5.45, 20.608], [4.471, 3.84, 23.073], [11.163, 9.206, 20.461], [9.719, 7.339, 23.05], [4.897, 8.877, 18.879], [3.354, 5.588, 22.778], [9.792, 10.747, 20.887], [8.599, 5.59, 22.765], [5.968, 9.155, 17.058], [5.842, 3.844, 24.547], [8.284, 10.834, 24.583], [7.136, 2.088, 24.169], [9.666, 1.763, 18.785], [4.472, 7.341, 23.07], [1.886, 1.972, 13.573], [9.717, 10.839, 23.049], [3.028, 3.837, 24.594], [10.551, 7.4, 16.488], [2.811, 6.452, 17.418], [7.224, 3.752, 20.502], [7.136, 5.589, 24.167], [11.086, 3.839, 24.525], [1.88, 5.587, 24.16], [10.12, 5.996, 18.728], [4.765, 3.953, 20.992], [2.367, 8.746, 19.446], [5.881, 2.096, 22.588], [5.881, 9.09, 22.586], [8.285, 7.339, 24.581], [3.027, 7.34, 24.587], [4.603, 10.812, 20.826], [8.6, 9.089, 22.762], [11.128, 2.093, 22.568], [10.877, 4.666, 16.319], [10.112, 3.824, 20.952], [11.129, 9.093, 22.57], [6.538, 2.398, 18.383], [3.03, 3.646, 17.183], [7.138, 9.087, 24.165], [8.587, 10.678, 18.983], [8.284, 3.84, 24.583], [1.88, 9.09, 24.158], [7.318, 7.202, 20.598], [4.469, 10.842, 23.07], [5.84, 10.842, 24.542], [2.18, 7.559, 14.854], [3.026, 10.84, 24.591], [3.448, 10.56, 19.185], [10.282, 7.407, 20.968], [5.814, 2.329, 20.418], [7.091, 10.803, 20.269], [11.087, 7.34, 24.524], [5.84, 7.341, 24.546], [1.315, 4.316, 13.977], [6.235, 8.852, 20.473], [4.724, 7.318, 20.926], [3.533, 7.103, 19.21], [1.67, 3.232, 19.247], [10.976, 5.574, 20.405], [9.717, 3.84, 23.05], [10.853, 2.055, 20.315], [3.353, 2.092, 22.775], [11.128, 5.588, 22.572], [5.868, 4.661, 16.552], [3.355, 9.093, 22.777], [5.879, 5.594, 22.587], [1.786, 11.016, 20.315], [11.084, 10.845, 24.524], [8.6, 2.089, 22.772], [7.567, 5.964, 17.854], [9.063, 7.426, 18.004], [6.256, 1.488, 17.223], [1.923, 10.385, 13.932], [3.73, 8.276, 12.694], [2.351, 1.258, 17.781], [9.633, 7.684, 15.276], [3.778, 5.455, 15.044], [8.104, 3.783, 14.783], [8.322, 8.058, 16.007], [9.952, 9.141, 18.813], [5.664, 7.153, 16.683], [6.122, 5.876, 17.4], [5.991, 5.189, 13.676], [3.732, 9.019, 16.64], [5.276, 5.791, 18.732], [6.01, 2.117, 15.868], [2.112, 5.354, 15.938], [3.601, 2.665, 14.432], [7.41, 10.933, 17.094], [2.748, 2.653, 18.296], [5.38, 3.754, 14.567], [5.544, 9.314, 14.963], [9.849, 4.118, 14.322], [3.757, 8.589, 14.764], [10.6, 2.162, 14.346], [7.413, 8.785, 18.5], [4.947, 5.772, 10.813], [2.354, 5.946, 20.15], [10.134, 8.937, 14.491], [3.979, 2.26, 19.18], [5.07, 0.526, 17.542]]}, "run_times": ["melt and quench of 2 cells with the learned potential PET-MAD, 64 runs (174 atoms): 2,369 to 5,615 s each on 4 vCPUs (AMD EPYC, Intel Xeon).", "r²SCAN relaxation, 128 runs (174 atoms): 483 to 8,116 s each on 16 vCPUs (AMD EPYC, Intel Xeon).", "HSE06 single point, 4 runs (174 atoms): 619 to 844 s each on 16 vCPUs (AMD EPYC)."]}